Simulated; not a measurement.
{"formula": "InGa3As4", "space_group": "P-43m", "property": "point defect", "of": {"defect": "As on In's site"}, "method": {"name": "r²SCAN+rVV10 supercell at one k-point, searched from several starting structures in PBEsol, corrected for its size, and set against HSE06's band edges", "program": "VASP 6.6.1, with our DFT code for the band edges and the permittivity, and pydefect 0.10.1 for the correction", "known_error": "This sort of defect wasn't checked systematically, but donors' levels deeper than 0.1 eV were 0.4 eV from measured ones on average, and anion vacancies' 0.6 eV; formation energies were 0.5 eV off for Schottky and Frenkel pairs, nearly all in halides, and a like calculation of neutral oxygen vacancies was 0.8 eV off."}, "notes": ["Charges from +2 to −2 were calculated, in a supercell of 48 atoms whose images lie 10.0 Å apart. There, at one mean-value k-point, away from Γ, VASP relaxed 14 defect structures with PBEsol, and then, with r²SCAN+rVV10, the best at each charge that the defect held. A relaxation stops, often at its first step in the second functional, once it is predicted to gain under 4 meV more in the first or 8 meV in the second, and that gain is counted. One that runs out of steps may have up to 50 meV left. The size correction (after Kumagai and Oba) uses a static permittivity of 14.3.", "Only the nearest neighbours are listed, so longer bonds may be left out."], "caution": "Some of these results are doubtful; see the notes after them.", "values": {"host_band_gap_eV": 1.0, "stable_charges": [2, 1, 0], "transition_levels": [{"charges": "+2/+1", "above_valence_band_eV": 0.46, "below_conduction_band_eV": 0.53}, {"charges": "+1/0", "above_valence_band_eV": 0.86, "below_conduction_band_eV": 0.14}], "formation_energy_with_fermi_level_at_valence_band_top_eV": {"+2": 0.26, "+1": 0.72, "0": 1.58, "-1": 3.27}, "formation_energy_with_fermi_level_in_mid_gap_eV": 1.22, "growth_for_these_energies": {"favours_the_defect": "most", "chemical_potentials_from_elements_at_0_K_eV": {"As": 0.0, "In": -0.72}, "in_equilibrium_with": ["the phases into which the crystal would decompose, in its place", "elemental As", "solid GaAs from the Materials Project"]}, "opposite_growth": {"chemical_potentials_from_elements_at_0_K_eV": {"As": -0.72, "In": 0.0}, "in_equilibrium_with": ["the phases into which the crystal would decompose, in its place", "elemental In", "solid GaAs from the Materials Project"], "adds_to_formation_energy_eV": 1.44}, "unpaired_electrons": {"+2": 0, "+1": 1, "0": 0}, "capture_of_a_carrier": {"charge_before": 2, "captures": "electron", "zero_phonon_line_eV": 0.53, "relaxation_energy_eV": 0.17, "mean_phonon_energy_meV": 23, "huang_rhys_factor": 7.2, "classical_barrier_to_nonradiative_capture_eV": 0.2, "emission_peak_if_radiative_eV": 0.37, "emission_width_at_300_K_eV": 0.23}}, "structure": {"cell": {"a": 5.757}, "sites": [["In", "1a", 0, 0, 0], ["Ga", "3c", 0, 0.5, 0.5], ["As", "4e", 0.2596, 0.2596, 0.2596]], "relaxed_in": "r²SCAN+rVV10", "starting_structure": "an ordered model of a disordered alloy, made by putting other elements into a structure from the Materials Project or the Crystallography Open Database and relaxing it with the learned potential PET-OMat"}, "ground_state": {"method": "r²SCAN+rVV10", "program": "our DFT code", "energy_above_hull_meV_per_atom": 20, "magnetic_order": "none"}, "notes_on_the_results": {"notes": ["Aligned by the mean electrostatic potential, HSE06's valence-band top lies 0.15 eV below r²SCAN+rVV10's, and its conduction-band bottom 0.24 eV above r²SCAN+rVV10's, whose gap is 0.61 eV with the supercell's settings. Unless it is said below, a deep level stays put while those edges move, so its depth changes by that edge's shift.", "At a charge of +2, it has 4 As at 2.47 Å, where In had 4 As at 2.59 Å. At a charge of +1, with one unpaired electron and 78% of the atoms' spin on five As, it has 4 As at 2.53 Å, where In had 4 As at 2.59 Å. At a charge of 0, it has 4 As at 2.61 Å, where In had 4 As at 2.59 Å.", "These energies put the crystal 20 meV per atom above its competing phases of other formulas, which is within the functional's error, so it is taken as level with them, which narrows the chemical potentials' range or fixes them.", "At a charge of +2 the defect can capture an electron from the conduction-band bottom, which frees 0.53 eV. The atoms then move, by 1.8 amu^½ Å in mass-weighted distance, and give 0.17 eV to phonons, so the emission peaks at 0.37 eV. Of that relaxation, 0.02 eV is the correction for the cell's size, mostly for the ions' polarisation beyond it. The motion and its forces are only those within the cell. By the forces that set off that motion, the phonons' mean energy is 23 meV, and so the Huang–Rhys factor is 7.2. That makes the band 0.15 eV wide at half its height in the cold, and 0.23 eV at 300 K. The two states' parabolas cross 0.20 eV up, which is the classical barrier to capture without light. Any error in HSE06's gap passes into these energies. Stiff modes rule the phonons' mean energy, so the Huang–Rhys factor is a lower bound. In our tests in GaN, this method's emission peaks were 0.15 to 0.9 eV too low.", "With the Fermi level at the valence-band top, the formation energy is 5.10 eV at a charge of −2. By these runs that charge is never stable, and in a larger cell the defect may not keep it.", "The remaining notes are on the crystal's structure and ground state.", "At its size, the gap in r²SCAN+rVV10 is typically 20 to 40% too narrow, by our tests, and can be under half the real one."]}, "run_times": {"this_property": ["Our DFT code, r²SCAN single point, 2 runs (8 atoms): 5 s (54 k-points) and 7 s (256 k-points) on 4 vCPUs (AMD EPYC).", "Our DFT code, r²SCAN single point with band energies, 3 runs (8 atoms): from 5 s (128 k-points, bands at 2 k-points) to 11 s (128 k-points, bands at 48 k-points) on 4 vCPUs (AMD EPYC), summing to 21 s.", "Our DFT code, HSE06 single point with band energies (8 atoms, 5×5×5 k-mesh, bands at 1 k-point): 36 s on 16 vCPUs (AMD EPYC).", "Our DFT code, r²SCAN DFPT Γ-point phonons, permittivity and Born charges with their ground state (8 atoms, 256 k-points, 256-point k-mesh for the density and further k-points of its own for the field's response): 33 s on 16 vCPUs (AMD EPYC).", "pydefect, finite-size charge corrections, 16 runs: 2 to 3 s each on 4 vCPUs, summing to 34 s.", "Its runs, timed or not, include those on the perfect crystal, and any on an element, but not those behind its hull of competing phases."]}}